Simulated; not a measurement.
{"property": "core-level binding energies and their shifts (XPS)", "surface": "hydroxylated α-Al₂O₃(0001), with 15.3 bridging OH per nm²", "species": "What this step leaves on the surface.", "step": "First ligand exchange, on hydroxylated α-Al₂O₃(0001), with 15.3 bridging OH per nm²: AlMe₂(OiPr) monomer binds at O–H and loses Me as CH₄", "equation": "O–H* + AlMe₂(OiPr) → O–AlMe(OiPr)* + CH₄", "notation": "A star marks what is bound to the surface. Me is methyl and OiPr is isopropoxo. AlMe₂(OiPr) arrives as a monomer. Such compounds can form dimers or chains, and the energies leave out what it takes to part those.", "molecules": ["AlMe₂(OiPr), isopropoxodimethylaluminium (DMAI)", "CH₄, methane"], "structure_from": "r²SCAN+rVV10 in our DFT code relaxed it, after a search with a learned potential. In that functional the step's energy is -3.12 eV, where a negative one is downhill. That doesn't show that the step occurs, and the product may have lower forms.", "series": ["Core levels after a step on several surfaces: AlMe₂(OiPr) monomer binds at X–H and loses Me as CH₄, changing the surface", "Core levels after a step on hydroxylated α-Al₂O₃(0001), with 15.3 bridging OH per nm²: a precursor of Al binds at O–H and loses Me as CH₄, changing the rest of the precursor", "Core levels after a step on hydroxylated α-Al₂O₃(0001), with 15.3 bridging OH per nm²: AlMe₂(OiPr) monomer binds at O–H and loses L as HL, changing which ligand L reacts", "Core levels after a step on hydroxylated α-Al₂O₃(0001), with 15.3 bridging OH per nm²: AlMe₂(OiPr) monomer loses one Me after another, the first as it arrives from the gas, changing the number of ligands already lost"], "slab": "The slab was cut from the bulk crystal, with 4 Al–O₃–Al layers, of which the lowest is held. Each outer Al was replaced by three H. Its back is bare and relaxed. Here its cell has 50 Al, 85 O, 30 H and 4 C in all, on 1.37 nm², which makes 0.73 of the added species per nm².", "definition": "A binding energy is the energy that takes one electron out of that atom's core shell, with the other electrons relaxed and the nuclei held, as in the main line of an X-ray photoelectron spectrum (XPS). It counts from the clean face's vacuum level, with the substrate's own lines held where they are on the clean face, as spectra are aligned in practice. A measured spectrum counts from the sample's Fermi level, and so lies several eV lower, so it's the distances between the lines here, the substrate's included, that compare with one. A shift is this line less the other, so that a positive one is a higher binding energy. Its initial-state part is the change in the depth of the shell's Kohn–Sham level without a hole, and its final-state part is the rest, which is negative where the hole is better screened. Satellites, multiplets and vibrations are left out.", "method": "Plane-wave PAW DFT in VASP 6.6.1, in r²SCAN, HSE06 and PBEsol, all on that one structure, with a cutoff of 450 eV, real-space projectors, Gaussian smearing of 0.05 eV, the Γ point, and the Coulomb kernel cut off across the vacuum. The PAW files are Al_GW, O, H and C. Each energy is the difference of two self-consistent total energies, with and without the hole (ΔSCF). The hole is spherical and has no spin, and the rest of the core is frozen. The runs have no spin. The electron leaves the slab. Our own classical correction turns the thin slab, with a hole in every cell, into a thick solid with one hole. It treats the hole as a charge in a layered dielectric (after Komsa and Pasquarello, Phys. Rev. Lett. 110, 095505, 2013), whose permittivity is the slab's own answer to a field in r²SCAN. With a hole the bands' fillings are held, with few or no empty bands, so VASP's warnings of too few bands and of their order are expected. The energy is minimised until a step gains under 3 meV, or for at most 16 steps (twice, if those still gain over 30), in PBEsol from the ground state's orbitals, and then in each other functional from the last one's. That aims at the state which grows out of the ground state, though where the hole pulls an empty level down, electrons can drift into it. Charges are Bader's, from critic2, and count the hole's own. They're only a rough guide to a shift, since a hole makes its atom's basin swell, and the border between two atoms of one element moves easily. So a species' gain of Bader electrons overstates what the hole draws from the slab, most of all where its atom is bonded to the surface. A bond here is a distance within about 0.4 Å of the sum of two covalent radii. For H that is 0.3 Å, so a line's fragment may be named without an H that bridges to the surface.", "scale": "The calculation gives only differences, so each functional is made to match one measured line of each element, which no shift depends on: Al 2p3/2 at 72.7 eV from the Fermi level in aluminium (as given by Preobrajenski et al., 2021), with HSE06 made to match r²SCAN on AlCl3 gas instead; O 1s at 539.9 eV in H2O gas (as given by Ozaki et al., 2016); C 1s at 290.84 eV in CH4 gas (as given by Wang and Chong, 2025). ", "known_errors": "Our lab check was on OH, water and small molecules on oxides, half of them on TiO₂. r²SCAN missed 14 measured shifts between two lines of one element in one sample by 0.30 eV on average, or 11% of their mean size (HSE06 by 0.31 eV and PBEsol by 0.29 eV), and by 1.1 at most, and had the right sign in 14 of the 14 of 0.2 eV or more. It missed 4 distances between lines of unlike elements by 0.34 eV on average, or 0.16% (HSE06 by 0.26 eV and PBEsol by 0.53 eV), and by 0.5 at most. That met our own marks. It had no case like this one, with such a species on this sort of substrate, so these values' errors may be larger. The scale of Al is set in a metallic crystal, and carries over to other materials less well. On such scales r²SCAN's binding energies of gases were off from measurements by -0.1 to +0.1 eV for Sn, -1.2 to -0.3 eV for Ti, -1.1 to -0.3 eV for Cr, +0.3 to +0.4 eV for Fe and +0.2 to +0.9 eV for Co (at most 0.3%), and no other element was tested. A distance between such a line and another element's has that error too, and shifts between like compounds should be surer. On the molecules by which we chose the PAW files, r²SCAN's shifts differed on average from those of all-electron PySCF, whose whole core relaxes, by 0.15 eV for Al (6%; 6 molecules; 0.09 eV in the final-state part alone), 0.03 eV for O (2%; 8 molecules; 0.05 eV in the final-state part alone) and 0.05 eV for C (1%; 10 molecules; 0.03 eV in the final-state part alone). In tests on a few insulators and semiconductors, a line moved by 0.03 eV on average and 0.16 at most with the holes twice as far apart, at the same coverage (21 holes, in PBEsol); by 0.03 eV on average and 0.10 at most with a thicker slab (9 holes, in PBEsol); by 0.01 eV on average and 0.08 at most with a finer k-mesh (15 holes, in PBEsol); by 0.03 eV on average and 0.13 at most with a cutoff of 600 eV and exact projectors (9 holes, in r²SCAN). Between our thin slabs of one compound, the distance of the substrate's own lines from each other varies by up to about 0.4 eV (0.7 in SrTiO₃). No shift of a surface species from a free molecule was checked against measurements, and such a one also has the error of the face's vacuum level. The lines are for this coverage, and include the field of the species in the other cells. In three PBEsol tests outside metals, a quarter of the coverage moved a line by 0.14 to 0.37 eV, or 14 to 27% of the species' change to the vacuum level. A line also depends on its structure: bonds 0.02 Å shorter moved one molecule's Hf 4f by 0.22 eV.", "substrate": {"about": "Its own lines are of a hole on one atom near the clean slab's middle, which is only 4 Å under its outermost atoms, moved by their initial-state shifts to the mean of that element's atoms there.", "binding_energy_eV": {"Al 2p3/2": {"r²SCAN": 77.52, "HSE06": 77.42, "PBEsol": 77.28}, "O 1s": {"r²SCAN": 534.24, "HSE06": 534.16, "PBEsol": 534.34}}, "standard_deviation_of_those_atoms'_levels_in_r²SCAN_eV": {"Al": 0.13, "O": 0.04}, "electronic_permittivity_in_the_slab's_middle_in_r²SCAN": 3.1, "change_of_the_vacuum_level_from_the_clean_face's_in_r²SCAN_eV": 0.57}, "lines": [{"line": "Al 2p3/2", "atom": "Al1", "which_is": "Al in C4H10AlO, bonded to O and C, and to 3 O of the surface", "atoms_like_it_with_itself": 1, "bond_lengths_ang": {"O": [1.83], "C": [2.02], "surface O": [1.75, 1.95, 2.11]}, "height_over_the_clean_face's_outermost_heavy_atom_ang": 1.0, "binding_energy_eV": {"r²SCAN": 77.53, "HSE06": 77.47, "PBEsol": 77.37}, "shifts": [{"from": "the substrate's own line", "eV": {"r²SCAN": 0.01, "HSE06": 0.05, "PBEsol": 0.09}, "initial-state_part_in_r²SCAN_eV": -0.2, "final-state_part_in_r²SCAN_eV": 0.21}, {"from": "free AlMe2(OiPr)'s Al bonded to O and 2 C", "eV": {"r²SCAN": -1.9, "HSE06": -1.96, "PBEsol": -2.0}, "initial-state_part_in_r²SCAN_eV": -0.91, "final-state_part_in_r²SCAN_eV": -0.99}], "in_r²SCAN": {"bader_charge_without_and_with_the_hole_e": [2.45, 2.77], "species'_gain_of_bader_electrons_with_the_hole": 0.31, "correction_for_the_hole's_images_already_included_eV": 2.4}}, {"line": "O 1s", "atom": "O2", "which_is": "O in C4H10AlO, bonded to C and Al", "atoms_like_it_with_itself": 1, "bond_lengths_ang": {"C": [1.4], "Al": [1.83]}, "hydrogen_bonds": ["accepted from O, 1.68 Å from the H"], "height_over_the_clean_face's_outermost_heavy_atom_ang": 2.1, "binding_energy_eV": {"r²SCAN": 534.63, "HSE06": 534.55, "PBEsol": 534.8}, "shifts": [{"from": "the substrate's own line", "eV": {"r²SCAN": 0.39, "HSE06": 0.4, "PBEsol": 0.46}, "initial-state_part_in_r²SCAN_eV": 0.06, "final-state_part_in_r²SCAN_eV": 0.33}, {"from": "free AlMe2(OiPr)'s O bonded to C and Al", "eV": {"r²SCAN": -2.17, "HSE06": -2.19, "PBEsol": -2.12}, "initial-state_part_in_r²SCAN_eV": -1.26, "final-state_part_in_r²SCAN_eV": -0.91}], "in_r²SCAN": {"bader_charge_without_and_with_the_hole_e": [-1.37, -0.79], "species'_gain_of_bader_electrons_with_the_hole": 0.14, "correction_for_the_hole's_images_already_included_eV": 2.53}}, {"line": "C 1s", "atom": "C3", "which_is": "C in C4H10AlO, bonded to 3 H and Al", "atoms_like_it_with_itself": 1, "bond_lengths_ang": {"H": [1.1, 1.1, 1.1], "Al": [2.02]}, "height_over_the_clean_face's_outermost_heavy_atom_ang": 2.6, "binding_energy_eV": {"r²SCAN": 287.41, "HSE06": 287.44, "PBEsol": 287.53}, "shifts": [{"from": "free AlMe2(OiPr)'s C bonded to 3 H and Al", "eV": {"r²SCAN": -2.17, "HSE06": -2.18, "PBEsol": -2.14}, "initial-state_part_in_r²SCAN_eV": -1.23, "final-state_part_in_r²SCAN_eV": -0.94}], "in_r²SCAN": {"bader_charge_without_and_with_the_hole_e": [-0.64, -1.31], "species'_gain_of_bader_electrons_with_the_hole": 0.11, "correction_for_the_hole's_images_already_included_eV": 2.55}}, {"line": "C 1s", "atom": "C4", "which_is": "C in C4H10AlO, bonded to H, O and 2 C", "atoms_like_it_with_itself": 1, "bond_lengths_ang": {"H": [1.1], "O": [1.4], "C": [1.52, 1.53]}, "height_over_the_clean_face's_outermost_heavy_atom_ang": 3.3, "binding_energy_eV": {"r²SCAN": 290.18, "HSE06": 290.21, "PBEsol": 290.24}, "shifts": [{"from": "free AlMe2(OiPr)'s C bonded to H, O and 2 C", "eV": {"r²SCAN": -1.72, "HSE06": -1.73, "PBEsol": -1.7}, "initial-state_part_in_r²SCAN_eV": -0.94, "final-state_part_in_r²SCAN_eV": -0.78}], "in_r²SCAN": {"bader_charge_without_and_with_the_hole_e": [0.63, -0.51], "species'_gain_of_bader_electrons_with_the_hole": 0.1, "correction_for_the_hole's_images_already_included_eV": 2.66}}, {"line": "C 1s", "atom": "C5", "which_is": "C in C4H10AlO, bonded to 3 H and C", "atoms_like_it_with_itself": 2, "bond_lengths_ang": {"H": [1.09, 1.09, 1.09], "C": [1.52]}, "height_over_the_clean_face's_outermost_heavy_atom_ang": 3.9, "binding_energy_eV": {"r²SCAN": 288.84, "HSE06": 288.84, "PBEsol": 288.87}, "shifts": [{"from": "free AlMe2(OiPr)'s C bonded to 3 H and C", "eV": {"r²SCAN": -1.46, "HSE06": -1.46, "PBEsol": -1.45}, "initial-state_part_in_r²SCAN_eV": -0.76, "final-state_part_in_r²SCAN_eV": -0.7}], "in_r²SCAN": {"bader_charge_without_and_with_the_hole_e": [-0.01, -1.1], "species'_gain_of_bader_electrons_with_the_hole": 0.07, "range_of_the_like_atoms'_initial-state_shifts_from_this_one_eV": [0.0, 0.2], "correction_for_the_hole's_images_already_included_eV": 2.74}}, {"line": "O 1s", "atom": "O6", "which_is": "surface O bonded to H and 2 Al, and to Al of the species", "atoms_like_it_with_itself": 2, "bond_lengths_ang": {"H": [0.96], "Al": [1.89, 2.01], "species Al": [2.11]}, "height_over_the_clean_face's_outermost_heavy_atom_ang": 0.0, "binding_energy_eV": {"r²SCAN": 536.38, "HSE06": 536.3, "PBEsol": 536.35}, "shifts": [{"from": "the substrate's own line", "eV": {"r²SCAN": 2.14, "HSE06": 2.14, "PBEsol": 2.01}, "initial-state_part_in_r²SCAN_eV": 1.49, "final-state_part_in_r²SCAN_eV": 0.65}], "in_r²SCAN": {"bader_charge_without_and_with_the_hole_e": [-1.49, -0.99], "correction_for_the_hole's_images_already_included_eV": 2.26}}, {"line": "O 1s", "atom": "O7", "which_is": "surface O bonded to 2 Al, and to Al of the species", "atoms_like_it_with_itself": 1, "bond_lengths_ang": {"Al": [1.79, 1.87], "species Al": [1.75]}, "height_over_the_clean_face's_outermost_heavy_atom_ang": 0.0, "binding_energy_eV": {"r²SCAN": 533.91, "HSE06": 533.82, "PBEsol": 534.01}, "shifts": [{"from": "the substrate's own line", "eV": {"r²SCAN": -0.33, "HSE06": -0.33, "PBEsol": -0.33}, "initial-state_part_in_r²SCAN_eV": -0.69, "final-state_part_in_r²SCAN_eV": 0.36}], "in_r²SCAN": {"bader_charge_without_and_with_the_hole_e": [-1.66, -0.93], "correction_for_the_hole's_images_already_included_eV": 2.26}}], "agreement_of_the_functionals": {"shifts_whose_sign_they_agree_on": 8, "shifts_whose_sign_they_disagree_on": 0, "other_shifts_within_0.1_eV_of_zero_in_one_or_more": 1, "their_mean_span": "0.06 eV, or 4% of the shifts' mean size"}, "clean_face's_top_atoms'_binding_energies_in_r²SCAN_eV": ["O bonded to H and 2 Al, 0.0 Å deep: 535.89", "Al bonded to 6 O, 0.9 Å deep: 77.47", "Al bonded to 6 O, 1.2 Å deep: 77.80", "O bonded to 4 Al, 2.2 Å deep: 534.48"], "structure": {"about": "In Å, with z along the outward normal. The atoms with lines are numbered, and the rest of the species and the slab's nearest atoms follow.", "cell_ang": [[12.576, 0.0, 0.0], [-6.288, 10.891, 0.0], [0.0, 0.0, 22.0]], "atoms": ["Al1 0.00 0.00 0.00", "O2 0.77 -1.31 1.03", "C3 -0.81 1.04 1.53", "C4 0.43 -1.85 2.28", "C5 1.67 -2.51 2.88", "O6 -0.08 1.83 -1.04", "O7 -1.13 -0.80 -1.07", "H -1.48 0.39 2.10", "H -1.36 1.96 1.34", "H -0.02 1.31 2.25", "C -0.71 -2.86 2.13", "H 2.03 -3.29 2.20", "H 1.45 -2.97 3.85", "H 2.46 -1.78 3.01", "H 0.10 -1.05 2.96", "H -0.37 -3.70 1.52", "H -1.03 -3.25 3.10", "H -1.56 -2.39 1.64", "H -0.08 2.40 -0.26", "H 0.90 -2.43 -0.22", "Al -0.75 -2.32 -1.94", "Al -2.50 -0.29 -2.24", "Al -1.65 2.32 -1.98", "O 1.69 -0.25 -0.95", "H 2.16 -0.73 -0.24", "Al 1.10 2.85 -2.32", "H -1.52 -3.70 -0.22", "H -2.48 1.04 -0.18", "H -3.52 -1.02 -0.18", "O -2.11 -1.87 -3.21", "O 2.46 2.32 -1.07", "O -2.78 1.22 -1.08", "O -3.71 -1.25 -1.09", "O 0.81 -2.78 -1.14", "O -0.50 3.28 -3.20", "O 0.83 4.30 -1.06", "O -1.35 0.89 -3.21", "H 1.27 4.03 -0.25", "O 0.39 -1.38 -3.23", "O 1.47 1.24 -3.19", "O -1.88 -3.47 -1.08", "O -2.02 3.84 -1.05"]}, "run_times": ["the ground state of a slab in VASP, in PBEsol and then r²SCAN and then HSE06, with its answer to a field (169 atoms): 1,958 s on 16 vCPUs (AMD EPYC).", "a core hole of a slab in VASP, in PBEsol and then r²SCAN and then HSE06, 7 runs (169 atoms): 957 to 1,292 s each on 16 vCPUs (AMD EPYC, Intel Xeon)."]}